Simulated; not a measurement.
{"formula": "AuInO2", "space_group": "R-3m", "property": "elastic stiffness", "method": {"name": "r²SCAN, from the stresses under strains of about 1% with the atoms relaxed, at 0 K", "program": "dft", "known_error": "In our tests of r²SCAN on semiconductors and insulators without moments, the bulk modulus was typically 6% from the measured one (167 crystals), and the shear modulus 4%, mostly too high (57). The strained cells have tetrahedra with Blöchl's correction."}, "notes": ["The constants are the independent ones, in Voigt's notation, with x along a and y in the plane of a and b.", "The first three moduli are a polycrystal's, as Hill's means of Reuss's and Voigt's bounds, and they give the sound speeds and the Debye temperature. The hydrostatic bulk modulus is a single crystal's, in the limit of zero pressure. The minimum conductivity is Cahill's estimate of what vibrations alone would carry in the same solid fully disordered, at high temperature, and isn't the crystal's.", "An elastically stable crystal can still have unstable vibrations.", "The values leave out spin–orbit coupling.", "The remaining notes are on the crystal's structure and ground state.", "The gap of an oxide of Zn, Cd, In or tetravalent Sn in r²SCAN is often half the real one."], "caution": "Some of these results are doubtful; see the notes after them.", "values": {"bulk_modulus_GPa": 140, "shear_modulus_GPa": 35.9, "young_modulus_GPa": 99.1, "poisson_ratio": 0.38, "elastically_stable": true, "elastic_constants_GPa": {"C11": 185, "C12": 82.2, "C13": 113, "C33": 351, "C44": 15.6, "C14": 1.1}, "density_g_per_cm3": 9.67, "hydrostatic_bulk_modulus_GPa": 132, "bulk_modulus_bounds_GPa": [132, 149], "shear_modulus_bounds_GPa": [27.7, 44.0], "universal_anisotropy_index": 3.1, "bulk_over_shear_modulus": 3.91, "young_moduli_along_x_y_z_GPa": [134, 134, 256], "linear_compressibilities_along_x_y_z_per_TPa": [3.49, 3.49, 0.6], "longitudinal_sound_speed_km_per_s": 4.41, "transverse_sound_speed_km_per_s": 1.93, "mean_sound_speed_km_per_s": 2.17, "debye_temperature_K": 264, "minimum_lattice_thermal_conductivity_W_per_m_K": 0.76}, "structure": {"cell": {"a": 3.32, "c": 18.549}, "sites": [["Au", "3a", 0, 0, 0], ["In", "3b", 0, 0, 0.5], ["O", "6c", 0, 0, 0.1105]], "relaxed_in": "r²SCAN", "starting_structure": "a calculated one from the Open Quantum Materials Database"}, "ground_state": {"method": "r²SCAN", "program": "dft", "energy_above_hull_meV_per_atom": 26, "magnetic_order": "none"}, "notes_on_the_results": {"notes": ["The crystal is so anisotropic that its polycrystal's shear modulus, and what follows from that, is only a rough guide."]}, "run_times": {"this_property": ["r²SCAN relaxation in a fixed cell for the elastic constants, 4 runs (4 atoms, 22×22×22 k-mesh): from 26 s (3 steps) to 33 s (4 steps) on 16 vCPUs (AMD EPYC), summing to 2.0 min."]}}